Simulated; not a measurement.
{"formula": "KTl(SH)2", "space_group": "I4/m", "property": "orbital make-up of the electronic states", "method": {"name": "r²SCAN, with Löwdin's projections of the states", "program": "our DFT code", "known_error": "In our tests on 61 crystals, our DFT code and VASP agreed within 0.05 eV on a centre and 1 point on a share nine times in ten, but another choice of orbitals often changes a share by 10 to 60% of itself, and typically moves a centre by 0.1 eV, or by 0.3 for an early metal's d and 0.7 for a metal's p."}, "notes": ["Our DFT code projects the states on free atoms' orbitals, made orthogonal by Löwdin's method, and our own script averages over energy, so counts and shares are approximate.", "A shell's centre is the mean energy of the middle 80% of its filled states, over all its element's atoms, and its marks are the means around their 10% and 90% points. Its count includes its share of the bonds, so a formally empty shell has one too.", "Energies are from the valence-band top, and states are counted down to −12 eV, or −17 for K 3p, Tl 6s, Tl 6p and S 3p. A shell may have gaps between its marks, so its centre is a mean and needn't be a level. Weight in a distant band can pull a mark far out, and the centre too.", "The shares of the highest filled and the lowest empty state are means over any states that are degenerate with them. Those within 0.3 eV can differ, since a flatter band nearby can outweigh that state.", "The rest of the states lies in shells that aren't named, such as most elements' outer s, or in no orbital, as between the atoms. Most metals' empty p shells aren't projected on, so their neighbours' counts and shares take in part of that weight.", "These states are calculated without spin–orbit coupling, which would split Tl 6p.", "The remaining notes are on the crystal's structure and ground state.", "The gap in r²SCAN is typically 20 to 30% too narrow, by our tests.", "With spin–orbit coupling a gap in r²SCAN is usually too narrow, so it needn't be nearer the real one than the gap without."], "structure": {"cell": {"a": 7.62, "c": 8.756}, "sites": [["K", "4d", 0, 0.5, 0.25], ["Tl", "4e", 0, 0, 0.2121], ["H", "8h", 0.2552, 0.3849, 0], ["S", "8h", 0.2075, 0.7346, 0]], "relaxed_in": "r²SCAN", "starting_structure": "a calculated one, made by putting other elements into a structure from the Materials Project or the Crystallography Open Database and relaxing it with the learned potential PET-OMat"}, "values": {"filled_shells": {"K 3p": {"electrons_per_atom": 6.0, "centre_eV": -13.36, "lower_mark_eV": -13.5, "upper_mark_eV": -13.0}, "Tl 6s": {"electrons_per_atom": 1.9, "centre_eV": -4.09, "lower_mark_eV": -5.9, "upper_mark_eV": -0.5}, "Tl 6p": {"electrons_per_atom": 1.0, "centre_eV": null, "lower_mark_eV": null, "upper_mark_eV": -0.8}, "H 1s": {"electrons_per_atom": 0.5, "centre_eV": -4.65, "lower_mark_eV": -5.7, "upper_mark_eV": -3.3}, "S 3p": {"electrons_per_atom": 4.8, "centre_eV": -1.89, "lower_mark_eV": -5.0, "upper_mark_eV": -0.5}}, "shares_within_0.3_eV_of_the_valence_band_top_percent": {"S 3p": 77, "Tl 6s": 18, "Tl 6p": 3, "the rest": 2}, "shares_within_0.3_eV_of_the_conduction_band_bottom_percent": {"Tl 6p": 71, "S 3p": 7, "H 1s": 2, "the rest": 21}, "shares_of_the_highest_filled_state_percent": {"S 3p": 73, "Tl 6s": 23, "Tl 6p": 2, "the rest": 1}, "shares_of_the_lowest_empty_state_percent": {"Tl 6p": 72, "S 3p": 4, "H 1s": 1, "the rest": 22}}, "ground_state": {"method": "r²SCAN", "program": "our DFT code", "energy_above_hull_meV_per_atom": 10, "magnetic_order": "none"}, "notes_on_the_results": {"notes": ["Part of Tl 6p lies far down, among the s bands, which pull its lower mark down to −12.5 eV, and can pull its centre too, which comes out at −3.17 eV, so neither is given as a value.", "The highest energy at which K 3p holds most of the states is −13.21 eV, and the next band begins 0.25 eV above that."]}, "run_times": {"this_property": ["Our DFT code, r²SCAN single point with density of states (12 atoms, 5×5×5 k-mesh, 11×11×11 k-mesh for the density of states): 18 s on 16 vCPUs (Intel Xeon)."]}}